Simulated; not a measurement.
{"formula": "Y6InAs2Te3", "space_group": "C2/m", "property": "plasma frequency and Fermi velocity", "method": {"name": "r²SCAN+rVV10", "program": "The DFT code and BoltzTraP2 26.3.1", "known_error": "In our tests on 28 metals, its plasma frequencies missed the measured ones by 13% in the median and were mostly too high, most of all in the magnets Fe and FeSn, at 1.7 and 2.6 times the measured."}, "notes": ["BoltzTraP2 interpolated the bands from 457 irreducible k-points. The sums over the Fermi surface are at 300 K, without spin–orbit coupling. The plasma frequency is Drude's, unscreened. All electrons are taken to have one mean free path λ, which isn't calculated. Correlations that make electrons heavier are left out."], "values": {"plasma_frequency_eV": 2.76, "rms_fermi_velocity_1e5_m_per_s": 5.07, "resistivity_times_mean_free_path_1e-16_ohm_m2": 35.4, "lowest_plasma_frequency_eV": 2.38, "highest_plasma_frequency_eV": 2.94, "resistivity_times_mean_free_path_along_best_axis_1e-16_ohm_m2": 31.6, "resistivity_times_mean_free_path_along_worst_axis_1e-16_ohm_m2": 44.2}, "structure": {"cell": {"a": 18.735, "b": 4.201, "c": 8.692, "beta": 104.13}, "sites": [["Y", "4i", 0.1646, 0, 0.1041], ["Y", "4i", 0.174, 0, 0.5671], ["Y", "4i", 0.4929, 0, 0.7515], ["In", "2a", 0, 0, 0], ["As", "4i", 0.3317, 0, 0.6625], ["Te", "2c", 0, 0, 0.5], ["Te", "4i", 0.3335, 0, 0.1686]], "relaxed_in": "r²SCAN+rVV10", "starting_structure": "a calculated one from the Alexandria database"}, "ground_state": {"method": "r²SCAN+rVV10", "program": "dft", "energy_above_hull_meV_per_atom": 48, "magnetic_order": "none"}, "notes_on_the_results": {"notes": ["The plasma frequency is 2.94 eV along b, 2.93 at 15° from [101] and 2.38 at 26° from [10−1], with a root mean square of 2.76. On their own k-mesh, these sums have 0.31 states per eV and atom at the Fermi level.", "The resistivity times λ is 31.6 × 10⁻¹⁶ Ω m² along b, 32.9 at 28° from [101] and 44.2 at 13° from [10−1], with a harmonic mean of 35.4."]}, "run_times": {"this_property": ["r²SCAN+rVV10 single point with band energies, 5 runs (12 atoms, 160 k-points): from 9 s (bands at 69 k-points) to 32 s (bands at 176 k-points) on 16 vCPUs (AMD EPYC), summing to 2.1 min.", "BoltzTraP2, band interpolation and Boltzmann transport, 3 runs (12 atoms): from 3 s (4 bands, 69 irreducible k-points) to 4 s (5 bands, 457 irreducible k-points) on 4 vCPUs (AMD EPYC), summing to 10 s.", "Together these used 35 vCPU-minutes."]}}